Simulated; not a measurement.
{"formula": "Ag(BF4)F", "space_group": "C2/c", "property": "magnetic ground state among collinear orders", "method": {"name": "r²SCAN", "program": "dft", "known_error": "On insulators without a U in our tests, it told rightly whether a magnet has a net moment or is an antiferromagnet in 124 of 135, missed measured ordered moments by 0.4 μB on average, and gave an order to 9 of 22 that really have none. Its competing phases and elements may have used one too. Put on one zero, their energies agreed within 0.13 meV per atom in nine of ten, but about one magnetic run in fifty ended in another state."}, "notes": ["The moments are spins alone, and a site's is that within a sphere whose radius is about 0.4 of its atom's shortest bond."], "caution": "Some of these results are doubtful; see the notes after them.", "values": {"magnetic_order": "antiferromagnetic", "kind_of_order_is_decided_in_this_method": true, "net_moment_μB_per_formula_unit": 0.0, "site_moments_μB": {"Ag": [0.45, -0.45]}, "list_of_orders": [{"order": "the ground state's order (spins opposed in all of the Ag–Ag pairs at 3.95 Å and all at 6.62 Å)", "energy_meV_per_magnetic_atom": -54}, {"order": "spins opposed in all of the Ag–Ag pairs at 3.95 Å and none at 6.62 Å", "energy_meV_per_magnetic_atom": -51}, {"order": "no moments", "energy_meV_per_magnetic_atom": 0}]}, "structure": {"cell": {"a": 7.702, "b": 7.239, "c": 7.702, "beta": 118.8}, "sites": [["Ag", "4c", 0.25, 0.25, 0], ["B", "4e", 0, 0.1799, 0.25], ["F", "4e", 0, 0.6832, 0.25], ["F", "8f", 0.0992, 0.298, 0.1794], ["F", "8f", 0.1361, 0.0719, 0.4045]], "relaxed_in": "r²SCAN", "starting_structure": "a calculated one from the Alexandria database"}, "ground_state": {"method": "r²SCAN", "program": "dft", "energy_above_hull_meV_per_atom": 9}, "notes_on_the_results": {"notes": ["By their coarse meshes of k-points, the list's energies can be several meV off.", "The crystal lies 9 meV per atom above another structure of this formula, a measured one (COD 1509211) in space group P4/n.", "Spins are opposed in all of the Ag–Ag pairs at 3.92 Å and in half at 5.28 Å. The spins form alternating (001) layers, 3.4 Å apart. The pairs that F bridges at over 140° are Ag–F–Ag at 3.92 Å (152°), all opposed.", "This is the lowest state found from 12 collinear starts. The list's distances and energies, per Ag, are from rougher runs with fewer k-points, on the structure relaxed from parallel spins. With the two compared states relaxed and with the full k-points, this state lies 65 meV per Ag below the state without moments.", "Without a U, the gap in r²SCAN of a compound with moments on an open d shell can be several times too narrow."]}}